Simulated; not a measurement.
{"formula": "Fr3AmSb2O6", "space_group": "P-3m1", "property": "Bader charges", "method": {"name": "r²SCAN, with Bader's analysis of the density", "program": "our DFT code", "known_error": "In our tests on over 100 crystals, our DFT code's and VASP's mean charges of an element differed by 0.01 e in the median, and by about 0.3 e at most, in perchlorates, where our DFT code's match a calculation with all the electrons."}, "notes": ["A Bader charge is not an oxidation state: in a salt it's usually smaller, and in an alloy it also counts how the atoms share the space.", "Our own script averages the atoms' charges, and gives any maximum of the density on a bond between two like atoms of a non-metal or metalloid to those atoms.", "The values leave out spin–orbit coupling.", "The remaining notes are on the crystal's structure and ground state.", "Nearly all the compounds of Am and Fr from which the hull is built are copies of like elements' compounds, so a missing competing phase is likelier than usual.", "A partly filled 5f shell has several states in r²SCAN, and a calculation can end in one that is up to 0.1 eV per atom above the lowest, with another gap and another ranking of the magnetic orders. In our tests against measurement, r²SCAN bound trivalent americium too weakly, by about 0.8 eV for each Am atom, and tetravalent by 0.4. So it can make americium divalent where it really isn't.", "The ground state's moments on americium are the spins alone, without the orbital moments that spin–orbit coupling brings. In trivalent americium, the usual kind, the orbital moment cancels the spin, so americium may really have no moment.", "r²SCAN puts the filled 5f levels of americium too high and the empty ones too low, so the real gap may be much wider than r²SCAN's, as it was by 1.5 to 2 eV in our tests of three dioxides.", "The ground state's two gaps alone don't show whether spin–orbit coupling has inverted the bands.", "With spin–orbit coupling a gap in r²SCAN is usually too narrow, unless the bands are inverted, so it needn't be nearer the real one than the gap without.", "r²SCAN can choose the wrong magnetic order, or give one to a crystal that really has none."], "caution": "The crystal's structure or ground state is in some doubt; see the notes after the results.", "structure": {"cell": {"a": 6.421, "c": 8.069}, "sites": [["Fr", "1a", 0, 0, 0], ["Fr", "2d", "1/3", "2/3", 0.319], ["Am", "1b", 0, 0, 0.5], ["Sb", "2d", "1/3", "2/3", 0.7744], ["O", "6i", 0.1772, 0.8228, 0.6653]], "relaxed_in": "r²SCAN", "starting_structure": "a guess, made by putting other elements into another crystal's structure, with its cell estimated from like compounds, by learned potentials and a fit to DFT's volumes"}, "values": {"mean_charges_e": {"Fr": 0.83, "Am": 2.15, "Sb": 1.69, "O": -1.34}, "mean_basin_volumes_Å3": {"Fr": 38.6, "Am": 18.1, "Sb": 28.3, "O": 16.3}}, "ground_state": {"method": "r²SCAN", "program": "our DFT code", "energy_above_hull_meV_per_atom": 0, "magnetic_order": "ferromagnetic", "kind_of_order_is_decided_in_this_method": false}, "notes_on_the_results": {"notes": ["The remaining notes are on the crystal's structure and ground state.", "The magnetic order is undecided, since the lowest states are too close to rank with confidence."]}, "run_times": {"this_property": ["Our DFT code, r²SCAN single point with Bader charges (12 atoms, 144 k-points, spin-polarised): 1.9 min on 4 vCPUs (Intel Xeon)."]}}